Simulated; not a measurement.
{"formula": "BaIn2Se4", "space_group": "I422", "property": "orbital make-up of the electronic states", "method": {"name": "r²SCAN+rVV10, with Löwdin's projections of the states", "program": "our DFT code", "known_error": "In our tests on 61 crystals, our DFT code and VASP agreed within 0.05 eV on a centre and 1 point on a share nine times in ten, but another choice of orbitals often changes a share by 10 to 60% of itself, and typically moves a centre by 0.1 eV, or by 0.3 for an early metal's d and 0.7 for a metal's p."}, "notes": ["Our DFT code projects the states on free atoms' orbitals, made orthogonal by Löwdin's method, and our own script averages over energy, so counts and shares are approximate.", "A shell's centre is the mean energy of the middle 80% of its filled states, over all its element's atoms, and its marks are the means around their 10% and 90% points. Its count includes its share of the bonds, so a formally empty shell has one too.", "Energies are from the valence-band top, and states are counted down to −17 eV. A shell may have gaps between its marks, so its centre is a mean and needn't be a level. Weight in a distant band can pull a mark far out, and the centre too.", "The shares of the highest filled and the lowest empty state are means over any states that are degenerate with them. Those within 0.3 eV can differ, since a flatter band nearby can outweigh that state.", "The rest of the states lies in shells that aren't named, such as most elements' outer s, or in no orbital, as between the atoms. Most metals' empty p shells aren't projected on, so their neighbours' counts and shares take in part of that weight.", "The empty d shell of Ba is projected on for the shares, and not for the counts.", "The d shell of Ba is wide enough to take in part of the neighbours' states, so its weight in the filled states can be too high.", "These states are calculated without spin–orbit coupling, which would split Ba 5p, In 5p and Se 4p.", "The remaining notes are on the crystal's structure and ground state.", "The gap in r²SCAN+rVV10 is typically 20 to 30% too narrow, by our tests."], "caution": "The crystal's structure or ground state is in some doubt; see the notes after the results.", "structure": {"cell": {"a": 8.036, "c": 6.711}, "sites": [["Ba", "2a", 0, 0, 0], ["In", "4c", 0, 0.5, 0], ["Se", "8j", 0.1755, 0.6755, 0.25]], "relaxed_in": "r²SCAN+rVV10", "starting_structure": "a calculated one from the Alexandria database"}, "values": {"filled_shells": {"Ba 5p": {"electrons_per_atom": 6.0, "centre_eV": -12.28, "lower_mark_eV": -12.8, "upper_mark_eV": -11.3}, "In 5s": {"electrons_per_atom": 1.0, "centre_eV": -5.4, "lower_mark_eV": -12.3, "upper_mark_eV": -3.4}, "In 5p": {"electrons_per_atom": 1.6, "centre_eV": null, "lower_mark_eV": null, "upper_mark_eV": -1.1}, "Se 4p": {"electrons_per_atom": 4.8, "centre_eV": -1.5, "lower_mark_eV": -4.0, "upper_mark_eV": -0.3}}, "shares_within_0.3_eV_of_the_valence_band_top_percent": {"Se 4p": 94, "Ba 5d": 2, "In 5p": 2, "the rest": 2}, "shares_within_0.3_eV_of_the_conduction_band_bottom_percent": {"In 5s": 36, "Se 4p": 30, "Ba 5d": 17, "In 5p": 4, "the rest": 13}, "shares_of_the_highest_filled_state_percent": {"Se 4p": 96, "Ba 5d": 1, "In 5p": 1, "the rest": 2}, "shares_of_the_lowest_empty_state_percent": {"In 5s": 39, "Se 4p": 28, "Ba 5d": 22, "In 5p": 3, "the rest": 8}}, "ground_state": {"method": "r²SCAN+rVV10", "program": "our DFT code", "energy_above_hull_meV_per_atom": 28, "magnetic_order": "none"}, "notes_on_the_results": {"notes": ["Part of In 5p lies far down, among the s bands, which pull its lower mark down to −12.3 eV, and can pull its centre too, which comes out at −4.94 eV, so neither is given as a value.", "The highest energy at which Ba 5p holds most of the states is −12.13 eV, with no empty range between that and the next filled states.", "The remaining notes are on the crystal's structure and ground state.", "The crystal lies 28 meV per atom above another structure of this formula, one from the Materials Project in space group Fddd."]}, "run_times": {"this_property": ["Our DFT code, r²SCAN+rVV10 single point with density of states, 2 runs (7 atoms, 5×5×5 k-mesh, 11×11×11 k-mesh for the density of states): 22 to 23 s each on 16 vCPUs (AMD EPYC).", "Of these, the runs added for the analysis of the shells (methods run: r²SCAN+rVV10) used 5.9 vCPU-minutes.", "Of these, the runs added for the analysis of the band edges (methods run: r²SCAN+rVV10) used 6.1 vCPU-minutes.", "A calculation may also rest on runs that weren't added for it."]}}